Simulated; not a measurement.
{"formula": "NaAlP2S6", "space_group": "Fdd2", "property": "electric field gradients and quadrupole couplings", "method": {"name": "r²SCAN", "program": "dft", "known_error": "In our tests on 74 crystals, 83 quadrupole couplings of various elements lay typically 10% from the measured ones, and within 25% four times in five, though small ones can be far off."}, "notes": ["The gradients are for atoms at rest. Vzz is the tensor's principal value of largest size. A coupling is the size of eQVzz/h, for the isotope's tabulated quadrupole moment Q (Stone, IAEA, INDC(NDS)-0833, 2021). A site's number counts its element's sites in the structure's order.", "The remaining notes are on the crystal's structure and ground state.", "The gap in r²SCAN is typically 20 to 30% too narrow, by our tests."], "values": {"sites": {"Na": {"Vzz_1e21_V_per_m2": -0.41, "asymmetry": 0.32, "isotope": "23Na", "quadrupole_coupling_size_MHz": 1.02, "highest_NQR_line_MHz": 0.518}, "Al": {"Vzz_1e21_V_per_m2": -0.3, "asymmetry": 0.6, "Vzz_axis": "at 48° to its shortest bond (to S)", "isotope": "27Al", "quadrupole_coupling_size_MHz": 1.05, "highest_NQR_line_MHz": 0.296}, "P": {"Vzz_1e21_V_per_m2": -0.42, "asymmetry": 0.36}, "S1": {"Vzz_1e21_V_per_m2": 18.6, "asymmetry": 0.4, "isotope": "33S", "quadrupole_coupling_size_MHz": 31.3, "highest_NQR_line_MHz": 16.1}, "S2": {"Vzz_1e21_V_per_m2": 17.8, "asymmetry": 0.45, "isotope": "33S", "quadrupole_coupling_size_MHz": 29.8, "highest_NQR_line_MHz": 15.4}, "S3": {"Vzz_1e21_V_per_m2": 18.3, "asymmetry": 0.48, "isotope": "33S", "quadrupole_coupling_size_MHz": 30.8, "highest_NQR_line_MHz": 16.0}}}, "structure": {"cell": {"a": 8.198, "b": 11.026, "c": 20.862}, "sites": [["Na", "8a", 0, 0, 0], ["Al", "8a", 0, 0, 0.3361], ["P", "16b", 0.1102, 0.4409, 0.6758], ["S", "16b", 0.0038, 0.2786, 0.8487], ["S", "16b", 0.03, 0.2392, 0.5099], ["S", "16b", 0.034, 0.267, 0.668]], "relaxed_in": "r²SCAN", "starting_structure": "a calculated one from the Materials Project"}, "ground_state": {"method": "r²SCAN", "program": "dft", "energy_above_hull_meV_per_atom": 0, "magnetic_order": "none"}, "notes_on_the_results": {"notes": ["By Löwdin's projections, Al's p orbital along the axis of Vzz holds 0.56 electrons, and the two across it 0.56 each on average. These counts move charge from anions to cations, so they compare only between sites with like neighbours, and to about 0.03 electron. In our tests an imbalance of under 0.2 electron followed the gradient poorly."]}, "run_times": {"this_property": ["r²SCAN single point with electric field gradients (20 atoms, 96 k-points): 37 s on 4 vCPUs (AMD EPYC).", "r²SCAN single point (20 atoms, 96 k-points): 45 s on 4 vCPUs (AMD EPYC).", "Together these used 5.5 vCPU-minutes."]}}